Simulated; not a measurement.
{"formula": "Fe4CoNi7", "space_group": "P-1", "property": "relaxed structure and formation energy", "method": {"name": "r²SCAN", "program": "dft", "known_error": "On magnetic metals in our tests, it missed measured formation enthalpies by 0.08 eV per atom and volumes by 2% on average. Its competing phases and elements may have used any of our builds. Put on one zero, their energies agreed within 0.13 meV per atom in nine of ten, but about one magnetic run in fifty ended in another state."}, "notes": ["A learned potential took the relaxation's first steps, and DFT finished it. No distortion of lower symmetry was looked for, except any that an order of spins or orbitals brings, so the crystal may be unstable against one.", "The hull is built from a list of measured and predicted phases of these elements, in the same method. Most of those were relaxed by a learned potential and then loosely by DFT, which in a few left the potential's cell as it was.", "In our tests the cohesive energies of 22 transition metals missed by 0.4 eV per atom on average, and a compound carries its elements' errors in proportion.", "The states at the Fermi level are averaged over about 0.1 eV.", "A label such as Fe1 counts that element's sites, in the structure's order.", "The formation energy is relative to ferromagnetic bcc Fe, ferromagnetic fcc Co (lower in r²SCAN than its usual form) and ferromagnetic fcc Ni.", "Our list of phases has no other structure of this formula, so none was compared.", "r²SCAN puts the magnetic metals Cr, Fe and Co too low in energy beside many of their compounds, so one that has been made can seem unstable, most of all where that element is among its competing phases. In our tests, the formation energies of CoSb, Co₂P, Zr₂Co, HfCo₂, FeGe, FeSi and Cr₃Si lay about 0.1 to 0.2 eV per atom above measured ones, but those of Pt's alloys with Cr or Fe (CrPt₃, FePt, FePt₃ and Fe₃Pt) lay about as far below.", "r²SCAN can give a metal moments that are too large, or that the real one lacks, and can choose the wrong order."], "structure": {"cell": {"a": 4.363, "b": 4.969, "c": 6.536, "alpha": 100.33, "beta": 108.23, "gamma": 90.53}, "sites": [["Fe", "2i", 0.1801, 0.4236, 0.6719], ["Fe", "2i", 0.3218, 0.8397, 0.3288], ["Co", "1a", 0, 0, 0], ["Ni", "1c", 0, 0.5, 0], ["Ni", "2i", 0.1692, 0.9171, 0.6639], ["Ni", "2i", 0.3274, 0.3364, 0.3349], ["Ni", "2i", 0.4972, 0.2469, 0.9984]], "relaxed_in": "r²SCAN", "before_relaxation": {"source": "a calculated one from the Alexandria database", "space_group": "P-1", "cell": {"a": 4.355, "b": 5.028, "c": 6.626, "alpha": 100.5, "beta": 109.1, "gamma": 90.25}, "sites": [["Fe", "2i", 0.1768, 0.4216, 0.6709], ["Fe", "2i", 0.3249, 0.8388, 0.3294], ["Co", "1a", 0, 0, 0], ["Ni", "1c", 0, 0.5, 0], ["Ni", "2i", 0.1669, 0.9164, 0.6641], ["Ni", "2i", 0.3284, 0.3362, 0.3349], ["Ni", "2i", 0.4982, 0.2476, 0.9989]]}}, "values": {"formation_energy_eV_per_atom": -0.06, "energy_above_hull_meV_per_atom": 82, "cohesive_energy_eV_per_atom": 4.72, "band_gap_eV": 0.0, "states_at_fermi_level_per_eV_per_atom": 0.61, "unenhanced_sommerfeld_coefficient_mJ_per_K2_per_mol_of_atoms": 1.43, "density_g_per_cm3": 8.71, "volume_Å3_per_atom": 11.01, "magnetic_order": "ferromagnetic", "kind_of_order_is_decided_in_this_method": true, "net_moment_μB_per_formula_unit": 18.46, "dimensions_of_bonding": 3, "is_polar": false, "nearest_neighbours_Å": {"Fe–Co": 2.44, "Fe–Ni": 2.45, "Ni–Ni": 2.46}, "neighbours": {"Fe1": "9 Ni at 2.45 to 2.56 Å and 3 Fe (1 at 2.54 and 2 at 2.55 Å) [cuboctahedron]", "Fe2": "1 Co at 2.44 Å, 8 Ni at 2.45 to 2.56 Å and 3 Fe (2 at 2.54 and 1 at 2.55 Å) [cuboctahedron]", "Co": "2 Fe at 2.44 Å and 10 Ni at 2.48 to 2.52 Å [cuboctahedron]", "Ni1": "4 Fe (2 at 2.48 and 2 at 2.49 Å), 2 Co at 2.48 Å and 6 Ni (2 at 2.49, 2 at 2.51 and 2 at 2.52 Å) [cuboctahedron]", "Ni2 and Ni3": "6 Fe at 2.45 to 2.56 Å, 5 Ni at 2.47 to 2.54 Å and 1 Co at 2.50 to 2.51 Å [cuboctahedron]", "Ni4": "7 Ni at 2.46 to 2.52 Å, 3 Fe at 2.47 Å and 2 Co at 2.49 and 2.52 Å [cuboctahedron]"}, "lowest_mixture_of_other_formulas": [{"formula": "FeNi3", "space_group": "Pm-3m", "share_of_atoms": 0.714, "formation_energy_eV_per_atom": -0.13, "structure_is_from": "the Materials Project"}, {"formula": "Fe9Co7", "space_group": "Pm-3m", "share_of_atoms": 0.191, "formation_energy_eV_per_atom": -0.205, "structure_is_from": "the Materials Project"}, {"formula": "FeNi", "space_group": "P4/mmm", "share_of_atoms": 0.095, "formation_energy_eV_per_atom": -0.105, "structure_is_from": "the Materials Project"}], "energy_above_that_mixture_meV_per_atom": 82}, "run_times": {"relaxation_and_ground_state": ["The learned potential PET-OMat, first guess at the structure, which DFT may not use (12 atoms): 7 s on 4 vCPUs (AMD EPYC).", "r²SCAN single point (12 atoms, 84 k-points, spin-polarised): 47 s on 4 vCPUs (Intel Xeon).", "r²SCAN single point, 44 runs: from 16 s (12 atoms, 384 k-points, light settings) to 13 min (24 atoms, 378 k-points, spin-polarised) on 16 vCPUs (Intel Xeon), summing to 70 min.", "r²SCAN relaxation, 5 runs (spin-polarised): from 42 s (12 atoms, 280 k-points, 2 steps) to 4.7 min (24 atoms, 162 k-points, 7 steps) on 16 vCPUs (Intel Xeon), summing to 11 min.", "r²SCAN single point with band energies, 3 runs (12 atoms, 700 k-points, spin-polarised): from 92 s (bands at 289 k-points) to 2.1 min (bands at 290 k-points) on 16 vCPUs (Intel Xeon), summing to 5.4 min.", "Together these used 23 vCPU-hours."]}}